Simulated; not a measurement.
{"formula": "AgCu3O2", "space_group": "R-3m", "property": "point defect", "of": {"defect": "interstitial Cu"}, "method": {"name": "r²SCAN supercell at one k-point, searched from several starting structures in PBEsol, corrected for its size, and set against HSE06's band edges", "program": "VASP 6.6.1, with our DFT code for the band edges and the permittivity, and pydefect 0.10.1 for the correction"}, "notes": ["Charges from +3 to −1 were calculated, in a supercell of 54 atoms whose images lie 9.8 Å apart. There, at one mean-value k-point, away from Γ, VASP relaxed ten defect structures with PBEsol, and then, with r²SCAN, the best at each charge that the defect held. A relaxation stops, often at its first step in the second functional, once it is predicted to gain under 4 meV more in the first or 8 meV in the second, and that gain is counted. One that runs out of steps may have up to 50 meV left. The size correction (after Kumagai and Oba) uses a static permittivity of 7.6 to 10.5 by axis.", "Where Cu has a partly filled d or f shell, its levels are less sure, since r²SCAN misplaces such a shell.", "Each charge's spin was chosen at a k-point that splits degenerate levels, and in PBEsol unless another came close there, so a higher one may be the true one. Only its likeliest places were calculated, so a lower one may have been missed. Only the nearest neighbours are listed, so longer bonds may be left out.", "The remaining notes are on the crystal's structure and ground state.", "r²SCAN binds monovalent Cu in oxides too weakly against divalent Cu and the metal, by about 0.1 eV for each Cu atom in our test against measurement. So it makes Cu₂O unstable against CuO and Cu, though the real one is stable.", "r²SCAN puts Cu's and Ag's filled d levels too high, so such a compound's gap is typically 0.8 to 1.5 eV too narrow, and can close."], "caution": "Some of these results are doubtful; see the notes after them.", "values": {"host_band_gap_eV": 1.95, "stable_charges": [1, 0], "transition_levels": [{"charges": "+1/0", "above_valence_band_eV": 1.32, "below_conduction_band_eV": 0.62}], "formation_energy_with_fermi_level_at_valence_band_top_eV": {"+1": 0.34, "0": 1.66}, "formation_energy_with_fermi_level_in_mid_gap_eV": 1.31, "growth_for_these_energies": {"favours_the_defect": "most", "chemical_potentials_from_elements_at_0_K_eV": {"Cu": 0.0}, "in_equilibrium_with": ["the phases into which the crystal would decompose, in its place", "elemental Cu"]}, "unpaired_electrons": {"+1": 0, "0": 1}, "capture_of_a_carrier": {"charge_before": 0, "captures": "hole", "zero_phonon_line_eV": 1.32, "relaxation_energy_eV": 0.08, "mean_phonon_energy_meV": null, "huang_rhys_factor": null, "classical_barrier_to_nonradiative_capture_eV": null, "emission_peak_if_radiative_eV": 1.24, "emission_width_at_300_K_eV": 0.15}}, "structure": {"cell": {"a": 5.671, "c": 9.123}, "sites": [["Ag", "3a", 0, 0, 0], ["Cu", "9e", 0.5, 0, 0], ["O", "6c", 0, 0, 0.2457]], "relaxed_in": "r²SCAN", "starting_structure": "a calculated one from the Open Quantum Materials Database"}, "ground_state": {"method": "r²SCAN", "program": "our DFT code", "energy_above_hull_meV_per_atom": 77, "magnetic_order": "none"}, "notes_on_the_results": {"notes": ["Aligned by the mean electrostatic potential, HSE06's valence-band top lies 0.75 eV below r²SCAN's, and its conduction-band bottom 0.30 eV above r²SCAN's, whose gap is 0.91 eV with the supercell's settings. Unless it is said below, a deep level stays put while those edges move, so its depth changes by that edge's shift.", "No negative state was found to be stable in the gap (though the crossing (0/−1) lies only 0.41 eV inside the conduction band).", "At a charge of +1, it has 2 O at 1.87 Å. At a charge of 0, with one unpaired electron, it has 6 Cu at 2.42 to 2.46 Å and 2 O at 2.76 Å.", "These energies put the crystal 77 meV per atom above its competing phases of other formulas, so it is taken as level with them, which narrows the chemical potentials' range or fixes them.", "At a charge of 0 the defect can capture a hole from the valence-band top, which frees 1.32 eV. The atoms then rearrange, by 24.8 amu^½ Å in mass-weighted distance, and give 0.08 eV to phonons, so the emission peaks at 1.24 eV. Of that relaxation, 0.06 eV is the correction for the cell's size, mostly for the ions' polarisation beyond it. The motion and its forces are only those within the cell. An atom moves by 1.5 Å or more, so that distance is too long if a like site lies nearer. They relax too little within the cell for the phonons' energy to be told from noise, but by a classical estimate the band is 0.15 eV wide at half its height at 300 K. As it came, that energy is 69 meV, for a Huang–Rhys factor of 1.2, which is only for information. The two states' parabolas cross 4.9 eV up, which is the classical barrier to capture without light. Any error in HSE06's gap passes into these energies. One pair of parabolas doesn't describe so long a move, so the phonons' energy, the Huang–Rhys factor and the barrier can't be trusted. This isn't the light of a transition within Cu's own d or f shells, which wasn't calculated. With so little relaxation the barrier can't be told from noise either. In our tests in GaN, this method's emission peaks were 0.15 to 0.9 eV too low.", "These numbers aren't settled, and are only for information. With the Fermi level at the valence-band top, the formation energy came out at 4.02 eV at a charge of −1.", "O₂ is taken as no richer than at 1000 K and 1 bar, and all else is at 0 K. No growth is in equilibrium with so unstable a crystal. Its own atoms' chemical potentials are on average 0.08 eV higher than those that are used, and one element's may be many times that, which would shift the formation energies, but not the levels.", "The remaining notes are on the crystal's structure and ground state.", "The crystal's relaxation moved far from the starting structure."], "on_the_method": {"known_error": "This sort of defect wasn't checked systematically, but donors' levels deeper than 0.1 eV were 0.4 eV from measured ones on average, and anion vacancies' 0.6 eV; formation energies were 0.5 eV off for Schottky and Frenkel pairs, nearly all in halides, and a like calculation of neutral oxygen vacancies was 0.8 eV off."}}, "run_times": {"this_property": ["Our DFT code, r²SCAN single point (6 atoms, 5×5×5 k-mesh): 5 s on 4 vCPUs (Intel Xeon).", "Our DFT code, HSE06 single point with band energies (6 atoms, 175 k-points, bands at 4 k-points): 43 s on 16 vCPUs (AMD EPYC).", "Our DFT code, r²SCAN single point with band energies (6 atoms, 200 k-points, bands at 4 k-points): 5 s on 4 vCPUs (Intel Xeon).", "Our DFT code, r²SCAN DFPT Γ-point phonons, permittivity and Born charges with their ground state (6 atoms, 7×7×7 k-mesh, further k-points of its own for the field's response): 22 s on 16 vCPUs (AMD EPYC).", "pydefect, finite-size charge corrections, 12 runs: 2 s each on 4 vCPUs (AMD EPYC), summing to 24 s.", "Its runs, timed or not, include those on the perfect crystal, and any on an element, but not those behind its hull of competing phases."]}}